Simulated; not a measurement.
{"formula": "Bi2MnSe4", "space_group": "Fd-3m", "property": "Bader charges", "method": {"name": "r²SCAN+rVV10, with Bader's analysis of the density", "program": "our DFT code", "known_error": "In our tests on over 100 crystals, our DFT code's and VASP's mean charges of an element differed by 0.01 e in the median, and by about 0.3 e at most, in perchlorates, where our DFT code's match a calculation with all the electrons."}, "notes": ["A Bader charge is not an oxidation state: in a salt it's usually smaller, and in an alloy it also counts how the atoms share the space.", "Our own script averages the atoms' charges, and gives any maximum of the density on a bond between two like atoms of a non-metal or metalloid to those atoms.", "The values leave out spin–orbit coupling.", "The remaining notes are on the crystal's structure and ground state.", "Without spin–orbit coupling, the gap in r²SCAN+rVV10 of a compound of Pb, Bi or Po can be far wider than the real one, as it is in PbTe and Bi₂Te₃.", "With spin–orbit coupling a gap in r²SCAN+rVV10 is usually too narrow, so it needn't be nearer the real one than the gap without.", "r²SCAN+rVV10 can choose the wrong magnetic order, or give one to a crystal that really has none."], "caution": "The crystal's structure or ground state is in some doubt; see the notes after the results.", "values": {"mean_charges_e": {"Bi": 1.19, "Mn": 1.15, "Se": -0.88}, "mean_basin_volumes_Å3": {"Bi": 23.3, "Mn": 16.1, "Se": 34.5}}, "structure": {"origin_choice": 2, "cell": {"a": 11.712}, "sites": [["Bi", "16c", 0, 0, 0], ["Mn", "8b", 0.375, 0.375, 0.375], ["Se", "32e", 0.25, 0.25, 0.25]], "relaxed_in": "r²SCAN+rVV10", "starting_structure": "a calculated one from the Alexandria database"}, "ground_state": {"method": "r²SCAN+rVV10", "program": "our DFT code", "energy_above_hull_meV_per_atom": 51, "magnetic_order": "antiferromagnetic"}, "notes_on_the_results": {"notes": ["The remaining notes are on the crystal's structure and ground state.", "Another structure of this formula, one from the Materials Project in space group C2/m, lies 50 meV per atom below the crystal."]}, "run_times": {"this_property": ["Our DFT code, r²SCAN+rVV10 single point with Bader charges (14 atoms, 5×5×5 k-mesh, spin-polarised): 2.3 min on 4 vCPUs (Intel Xeon)."]}}